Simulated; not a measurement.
{"formula": "BaSr2Cu3O6", "space_group": "P4/mmm", "property": "electric field gradients and quadrupole couplings", "method": {"name": "r²SCAN+U (U = 3 eV on Cu)", "program": "dft", "known_error": "In our tests on 74 crystals, none a known magnet or with a U, 83 quadrupole couplings lay typically 10% from the measured ones, but small ones can be far off, and in four salts with nearly degenerate d orbitals Fe's Mössbauer splittings were mostly 1.6 to 3 times too large."}, "notes": ["The gradients are for atoms at rest. Vzz is the tensor's principal value of largest size. A coupling is the size of eQVzz/h, for the isotope's tabulated quadrupole moment Q (Stone, IAEA, INDC(NDS)-0833, 2021). A site's number counts its element's sites in the structure's order.", "The gradients are those of the magnetic state, whose order, uneven filling of the orbitals or slight distortion can give a site a gradient or an asymmetry that the structure's symmetry forbids. Where it makes a site's atoms differ, the largest is given. An NQR line leaves out the hyperfine field of that order, which would split it.", "The remaining notes are on the crystal's structure and ground state.", "r²SCAN+U can choose the wrong magnetic order, or give one to a crystal that really has none."], "caution": "Some of these results are doubtful; see the notes after them.", "structure": {"cell": {"a": 3.832, "c": 12.286}, "sites": [["Ba", "1a", 0, 0, 0], ["Sr", "2g", 0, 0, 0.3033], ["Cu", "1d", 0.5, 0.5, 0.5], ["Cu", "2h", 0.5, 0.5, 0.1691], ["O", "2h", 0.5, 0.5, 0.3556], ["O", "4i", 0, 0.5, 0.1591]], "relaxed_in": "r²SCAN+U (U = 3 eV on Cu)", "starting_structure": "a calculated one from the Alexandria database"}, "values": {"sites": {"Ba": {"Vzz_1e21_V_per_m2": -26.8, "asymmetry": 0.0, "isotope": "137Ba", "quadrupole_coupling_size_MHz": 153, "highest_NQR_line_MHz": 76.4}, "Sr": {"Vzz_1e21_V_per_m2": 3.6, "asymmetry": 0.02, "isotope": "87Sr", "quadrupole_coupling_size_MHz": 26.5, "highest_NQR_line_MHz": 4.42}, "Cu1": {"Vzz_1e21_V_per_m2": -11.9, "asymmetry": 0.0, "Vzz_axis": "along c (towards a neighbouring O)", "isotope": "63Cu", "quadrupole_coupling_size_MHz": 63.6, "highest_NQR_line_MHz": 31.8}, "Cu2": {"Vzz_1e21_V_per_m2": -10.0, "asymmetry": 0.0, "Vzz_axis": "along c", "isotope": "63Cu", "quadrupole_coupling_size_MHz": 53.2, "highest_NQR_line_MHz": 26.6}, "O1": {"Vzz_1e21_V_per_m2": 3.7, "asymmetry": 0.0, "isotope": "17O", "quadrupole_coupling_size_MHz": 2.29, "highest_NQR_line_MHz": 0.687}, "O2": {"Vzz_1e21_V_per_m2": 14.3, "asymmetry": 0.25, "isotope": "17O", "quadrupole_coupling_size_MHz": 8.86, "highest_NQR_line_MHz": 2.63}}}, "ground_state": {"method": "r²SCAN+U", "program": "dft", "energy_above_hull_meV_per_atom": 121, "magnetic_order": "ferrimagnetic", "kind_of_order_is_decided_in_this_method": false}, "notes_on_the_results": {"notes": ["By Löwdin's projections, Cu1's d orbitals hold 9.55 electrons, and dxy + dx²−y² − (dxz + dyz)/2 − dz² is +0.34, with z along the axis of Vzz; Cu2's d orbitals hold 9.32 electrons, and dxy + dx²−y² − (dxz + dyz)/2 − dz² is −0.53, with z along the axis of Vzz. These counts move charge from anions to cations, so they compare only between sites with like neighbours, and to about 0.03 electron. A positive imbalance makes Vzz more positive, but uneven p orbitals, which aren't counted, often outweigh it.", "At Ba, Sr, O1 and O2, a coarser mesh of k-points may change the gradient by up to a quarter, or by 0.04 × 10²¹ V/m² where it is small.", "The remaining notes are on the crystal's structure and ground state.", "The magnetic order is undecided, since the lowest states are too close to rank with confidence.", "The electrons with a U may settle in several states, and this is the lowest that a search found in this cell.", "The ground state's Fermi level lies about 0.5 eV below a gap of about 0.5 eV, with 2 holes between them for every 24 atoms.", "The crystal comes out as a metal with its U, which suits insulators: a U favours moments, and an order of charges or orbitals that would open a gap can be missed."]}, "run_times": {"this_property": ["r²SCAN+U single point with electric field gradients, 2 runs (24 atoms, spin-polarised): 78 s (256 k-points) and 90 s (576 k-points) on 16 vCPUs.", "r²SCAN+U single point (24 atoms, 256 k-points, spin-polarised): 45 s on 16 vCPUs (AMD EPYC).", "Together these used 57 vCPU-minutes."]}}